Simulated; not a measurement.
{"defect": "C in place of N", "passivant": "H", "place": "3.9 Å into the GaN from interface 1, the Ga face, (0001), of GaN under SiO₂", "stack": "SiO₂ on the polar faces of GaN", "series": ["H beside an impurity on one N site of GaN (at N101) in a stack of SiO₂ on the polar faces of GaN, by the impurity", "H beside C on the N site of GaN in a stack of SiO₂ on the polar faces of GaN, by its depth at interface 1, the Ga face, (0001), of GaN under SiO₂"], "model": "The clean cell has 266 atoms and is 11.5 × 11.5 Å in the plane. It repeats 12 Å of GaN and 13 Å of amorphous SiO₂, with no vacuum. In the plane the GaN has r²SCAN's lattice constant (a = 3.184 Å). The film is one small, fully bonded network of about 2.3 g/cm³, which stands in for the glass. Interface 1 has 12 Ga–O bonds to the film. Interface 2 has seven N–Si and four N–Ga bonds to the film, with four Ga atoms in the film beside it. Both faces' bonding was chosen by counting electrons, to fill every bond and to offset the crystal's polarisation. The cell has one threefold Ga atom and three threefold O atoms. The cell is one of 48 networks that were annealed by switching bonds under a model of springs, with six H atoms on chosen sorts of site. The learned potential PET-MAD relaxed the lowest, and r²SCAN chose among eight for a low energy, a clean gap, a small field in the channel and a usual density. The cell was aged until 47 anneals and pushes with PET-MAD proposed nothing that r²SCAN put 0.01 eV lower. r²SCAN then relaxed its atoms and its period. A real interface has many local structures, and this is only one.", "method": "Plane-wave PAW DFT in our DFT code, with waves that fade out about a cutoff of 510 eV and end at 561, the one k-point (¼, ¼, ¼) and 0.01 eV of Gaussian smearing. The meta-GGA r²SCAN and the screened hybrid HSE06 each relaxed all the atoms, at a fixed lattice. The learned potential PET-MAD, which knows no charge, relaxed 52 starts of the bare defect and 86 with the passivant, and proposed their forms. Rough neutral single points, and then the relaxed states' orbitals, suggested which charges could be stable with the Fermi level between about -0.3 and 3.5 eV on HSE06's scale below. No charge past ±4 was tried, nor past ±2 in a cell that differs from the clean one only by an O atom or an added H. r²SCAN relaxed the likeliest forms, and any that were built by rule, with the charge +4, +3, +2, +1, 0 or −1 when bare and +4, +3, +2, +1 or 0 with the passivant. In each charge that the bare defect or the passivated one held, it also relaxed any new form among the lowest two that another learned potential found from those forms and 32 or more distortions. For the bare and the passivated defect that search had two rounds, whose starts and forms are counted together, repeats included. The second had more and other distortions, and handed up to twice as many forms to r²SCAN. HSE06 relaxed the lowest of them, and further starts. Each charge's lowest state was then solved again with a free spin and a search for lower electronic states. A charge counts only if it stays at the defect, and its periodic images are removed by this study's own solution of Komsa and Pasquarello's model for layered dielectrics. The single points are only of the charges that HSE06 holds. So small a cell can't show a shallow level. A layer's band edges are calculated apart, in the same functional on a k-mesh, and lined up by the potential at its inner atoms. They are the bulk material's, and lack a thin layer's confinement, though a monolayer's are those of the lone sheet. A crystal's have r²SCAN's shift from spin–orbit coupling, which nothing else has, and a glass's lie in the tails of its bands. No energy has vibrations or temperature.", "known_errors": "Against 10 measured activation energies of H₂'s reaction with dangling bonds and of the H's loss, with zero-point terms, HSE06 was 0.35 eV off on average (16% of their size). That missed our marks, but beat predicting no change between like cases. The others' mean misses were: HISS 0.36 eV (17%), r²SCAN 0.39 eV (18%). At the Si and Ge of a channel, its barriers counted from H₂ in the gas were on average 0.33 eV too low (21%), and its energies to free an H atom 0.48 eV too high (18%). Some of the measured barriers count from H₂ dissolved in the oxide, which could move that first error by 0.1 eV (6%) either way. Those are all in Si, SiGe, SiC or SiO₂, and no other material's, passivant's or step's energy was checked. r²SCAN's anharmonic X–H stretches were on average 2.6% from 12 measured ones, some of them on free surfaces. That failed our check, as it did no better between like cases than predicting no change. Against 10 measured levels of dangling bonds at Si and SiC under SiO₂, HSE06 was 0.58 eV off on average (28% of the gap). That failed our check, as it did no better between like cases than predicting no change. On Si its +1/0 levels were on average 0.31 eV too low (28%), and its 0/−1 levels 0.13 eV too high (12%). On SiC those of a C adatom over a second-layer C, which may not be the measured centre, were 2.01 eV too high (62%). On the hollow site, which was tried afterwards, its +1/0 level was 0.43 eV too low (13%), and its 0/−1 level 0.92 eV too high (28%). Against 46 measured levels of main-group defects in bulk crystals, placed in the middle of such stacks' channels, HSE06 gave a value for 43, and was 0.13 eV off on average (7% of the gap). That missed our marks, but beat predicting no change between like cases. Against 24 measured levels of transition metals placed likewise, HSE06 was 0.18 eV off on average (13% of the gap). That passed our check. Against 9 measured levels in insulators, which are less surely assigned, HSE06 gave a value for 7, and was 0.54 eV off on average (8% of the insulator's calculated gap), mostly too low. That missed our marks, but beat predicting no change between like cases. Against 36 measured valence offsets at insulators, HSE06 was 0.73 eV off on average (36% of their size), mostly too low. That missed our marks, but beat predicting no change between like cases. HSE06's isotropic hyperfine couplings were a median of 22% from 9 measured ones. That missed our marks, but beat predicting no change between like cases. This stack's HSE06 barrier for holes from GaN into amorphous SiO₂, at its (0001) face, is 1.16 eV (53%) under the median of 4 laboratories' measurements, which span 1.4 eV. This stack's HSE06 barrier for holes from GaN into amorphous SiO₂, at its (000-1) face, is 1.60 eV (60%) under the median of 2 laboratories' measurements, which span 1.1 eV. This stack's HSE06 barrier for electrons from GaN into amorphous SiO₂, at its (0001) face, is 0.31 eV (11%) over one laboratory's measurement. This stack's HSE06 barrier for electrons from GaN into amorphous SiO₂, at its (000-1) face, is 1.10 eV (52%) over one laboratory's measurement. A 4×4 k-mesh moved r²SCAN's formation energies of seven defects by up to 0.03 eV (about 1%) in a stack on Si that is 12 Å wide, and a Si vacancy's by 0.18 eV (about 5%) in one of 11 Å. The search for forms had one round unless the method says two, and it can miss a lower one, above all in a glass. After one round, a harder search put some charge over 0.1 eV lower in r²SCAN in 18 of 70 random defects, by 0.55 eV on average (19% of those formation energies) and up to 1.3. After two, a third round did so in 8 of 50 others, by 0.47 eV on average (23% of those formation energies) and up to 1.0. A state with fewer than two unpaired electrons had our DFT code's light search for lower electronic states, and its standard one lowered none of 180 such states. In 139 defects, VASP's r²SCAN levels on the same structures differed by 0.02 eV on average (0.8% of the first layer's HSE06 gap). In 73 cases drawn at random, a wider search from another seed found a passivated form over 0.1 eV lower in r²SCAN for 21, by up to 3.44 eV (74% of its binding energy). In 69 cases, VASP's r²SCAN binding energy on the same structures differed by 0.03 eV on average (0.5%).", "notes": ["The lone interstitial: In HSE06's charge +1 it brings the new bonds N8–Ga53 and N68–H267. In HSE06's charge −1 it brings the new bonds Ga48–H267, Ga55–H267 and Ga58–H267."], "conventions": "Edges, levels and orbitals count from each functional's own valence edge of GaN, where that layer comes nearest to the bare defect, though a lone interstitial inside that layer counts from the edge at its own place. A built-in field makes that edge vary with depth, which moves any energy that changes the charge. A binding energy is what it takes to remove the passivant, and a reaction energy is negative where passivation gives energy off. An energy at an edge or at mid-gap has the Fermi level there in GaN, and each defect in its lowest held charge. Atoms keep their numbers in the clean stack, added ones follow those, and z runs across the layers. Each near atom is at its periodic image nearest the defect, so a bond may cross the cell's edge. An IAO charge is an atom's charge in our DFT code's intrinsic atomic orbitals.", "band_edges_eV": {"HSE06": {"GaN": {"valence": 0.0, "conduction": 3.21}, "amorphous SiO₂": {"valence": -1.02, "conduction": 6.45}}, "HISS": {"GaN": {"valence": 0.0, "conduction": 4.06}, "amorphous SiO₂": {"valence": -1.32, "conduction": 7.22}}, "TASK": {"GaN": {"valence": 0.0, "conduction": 3.11}, "amorphous SiO₂": {"valence": -0.9, "conduction": 7.6}}, "r²SCAN": {"GaN": {"valence": 0.0, "conduction": 2.36}, "amorphous SiO₂": {"valence": -0.76, "conduction": 5.61}}, "G₀W₀ from HSE06, in the bulk crystal, on HSE06's scale, with no like correction to the defect's levels": {"known_error": "G₀W₀'s edges aren't shown to be better than the hybrids'. It has no vertex terms or vibrations, its gap of Si is 1.41 eV, or 26% over the 1.12 measured at room temperature, and a start from r²SCAN made seven crystals' gaps 6 to 15% narrower.", "GaN": {"valence": -0.8, "conduction": 3.11}}}, "binding_energy_eV": {"against a free H atom": {"with both in charge +1": {"HSE06": 3.26, "HISS": 3.3, "r²SCAN": 3.19}, "with both in charge 0": {"HSE06": 3.4, "HISS": 3.45, "r²SCAN": 3.25}, "at the valence edge": {"HSE06": 3.26, "HISS": 3.3, "r²SCAN": 3.25}, "at mid-gap": {"HSE06": 2.66, "HISS": 2.61, "r²SCAN": 2.55}, "at the conduction edge": {"HSE06": 1.05, "HISS": 0.58, "r²SCAN": 1.37}}, "against interstitial H, as found at one place 4.8 Å into the GaN": {"at the valence edge, where HSE06 gives that the charge +1": {"HSE06": 0.31, "r²SCAN": 0.81}, "at mid-gap, where HSE06 gives that the charge +1": {"HSE06": 1.31, "r²SCAN": 1.3}, "at the conduction edge, where HSE06 gives that the charge −1": {"HSE06": 0.55, "r²SCAN": 1.02}}}, "reaction_energy_at_mid-gap_eV": {"exchanging atoms with H₂ molecules": {"HSE06": -0.39, "HISS": -0.35, "r²SCAN": -0.22}}, "effect on the gap of GaN": {"bare, it has a deep level in the gap; with the passivant, it has a deep level in the gap": ["HSE06", "HISS"], "bare, it has a deep level in the gap; with the passivant, it is neutral across the gap": ["TASK", "r²SCAN"]}, "lowest_held_charges_as_the_Fermi_level_rises_through_that_gap": {"bare": {"HSE06": ["+1", "0", "−1"], "HISS": ["+1", "0", "−1"], "TASK": ["0", "−1"], "r²SCAN": ["0", "−1"]}, "passivated": {"HSE06": ["+1", "0"], "HISS": ["+1", "0"], "TASK": ["0"], "r²SCAN": ["0"]}}, "charge_transition_levels_eV": {"bare": {"+1/0": {"HSE06": 0.14, "HISS": 0.41, "TASK": -0.15, "r²SCAN": -0.17}, "0/−1": {"HSE06": 0.87, "HISS": 1.18, "TASK": 0.42, "r²SCAN": 0.49}}, "passivated": {"+1/0": {"HSE06": 0.0, "HISS": 0.25, "TASK": -0.33, "r²SCAN": -0.22}}}, "agreement_of_the_functionals": {"spread_of_the_binding_energy_at_mid-gap": "0.11 eV, or 4% of HSE06's binding energy", "all_give_the_reaction_with_the_elements_one_sign": true}, "bare_at_mid-gap_in_HSE06": [{"charge": "−1", "net_spin_moment_mu_B": 0, "atoms": [{"atom": "C267", "bonds_angstrom": {"Ga118": 1.928, "Ga115": 1.928, "Ga113": 1.94, "Ga86": 1.948}, "bond_angles_degrees": [107.0, 108.5, 110.0, 110.2, 110.3, 110.7], "iao_charge": -0.96}, {"atom": "Ga136", "bonds_angstrom": {"N129": 1.871, "N122": 1.903, "N121": 1.907}, "bond_angles_degrees": [113.8, 116.8, 118.8], "iao_charge": 0.96, "iao_charge_in_the_clean_stack": 0.96}, {"atom": "O153", "bonds_angstrom": {"Si185": 1.629, "Ga150": 1.858}, "bond_angles_degrees": [115.4], "iao_charge": -0.86, "iao_charge_in_the_clean_stack": -0.81}], "new_bonds_angstrom": {"Ga86–C267": 1.95, "Ga113–C267": 1.94, "Ga115–C267": 1.93, "Ga118–C267": 1.93}, "broken_bonds_angstrom": {"Ga136–O153": 2.82}, "largest_move_of_a_host_atom_angstrom": {"within 5 Å": 0.08, "beyond": 0.46}, "localised_orbitals": [{"eV": 0.31, "spin": "both", "filling": 1.0, "share_on_the_near_atoms": 0.69, "largest_shares": {"C267": 0.28, "Ga86": 0.07, "N70": 0.05, "N73": 0.05}}, {"eV": 0.44, "spin": "both", "filling": 1.0, "share_on_the_near_atoms": 0.79, "largest_shares": {"C267": 0.31, "Ga118": 0.08, "N95": 0.06, "N104": 0.06}}, {"eV": 0.59, "spin": "both", "filling": 1.0, "share_on_the_near_atoms": 0.73, "largest_shares": {"C267": 0.27, "Ga115": 0.07, "N98": 0.06, "N103": 0.06}}], "included_correction_for_periodic_images_eV": 0.08}], "passivated_in_HSE06": [{"charge": "+1", "net_spin_moment_mu_B": 1, "atoms": [{"atom": "C267", "bonds_angstrom": {"H268": 1.1, "Ga118": 2.047, "Ga86": 2.065, "Ga115": 2.167}, "bond_angles_degrees": [76.2, 77.9, 104.9, 106.4, 107.9, 174.6], "iao_charge": -0.76}, {"atom": "H268", "bonds_angstrom": {"C267": 1.1}, "iao_charge": 0.24}], "new_bonds_angstrom": {"Ga86–C267": 2.06, "Ga115–C267": 2.17, "Ga118–C267": 2.05, "C267–H268": 1.1}, "largest_move_of_a_host_atom_angstrom": {"within 5 Å": 0.24, "beyond": 0.05}, "hirshfeld_spins": {"C267": 0.41, "Ga115": 0.07, "N98": 0.06}, "hyperfine_couplings_MHz": [{"atom": "Ga115", "isotope": "Ga-69", "isotropic": -174.3, "principal_values": [-210.0, -208.7, -104.3]}, {"atom": "C267", "isotope": "C-13", "isotropic": 48.5, "principal_values": [-1.0, 0.8, 145.5]}, {"atom": "H268", "isotope": "H-1", "isotropic": -31.3, "principal_values": [-56.8, -28.2, -8.9]}, {"atom": "N98", "isotope": "N-14", "isotropic": 4.5, "principal_values": [0.6, 0.6, 12.3]}], "localised_orbitals": [{"eV": 0.49, "spin": "down", "filling": 0.0, "share_on_the_near_atoms": 0.83, "largest_shares": {"C267": 0.35, "Ga115": 0.08, "N98": 0.06, "H268": 0.06}}], "included_correction_for_periodic_images_eV": 0.09}, {"charge": "0", "net_spin_moment_mu_B": 0, "atoms": [{"atom": "C267", "bonds_angstrom": {"H268": 1.096, "Ga118": 1.986, "Ga115": 2.007, "Ga113": 2.038}, "bond_angles_degrees": [74.7, 84.5, 105.9, 107.1, 114.5, 166.4], "iao_charge": -0.95}, {"atom": "H268", "bonds_angstrom": {"C267": 1.096}, "iao_charge": 0.24}], "new_bonds_angstrom": {"Ga113–C267": 2.04, "Ga115–C267": 2.01, "Ga118–C267": 1.99, "C267–H268": 1.1}, "largest_move_of_a_host_atom_angstrom": {"within 5 Å": 0.14, "beyond": 0.05}, "included_correction_for_periodic_images_eV": 0.0, "near_atoms_angstrom": {"C267": [0.39, -0.29, 0.25], "H268": [-0.39, 0.29, -0.25], "Ga86": [0.55, -0.41, -1.82], "Ga113": [-1.37, -0.96, 1.03], "Ga118": [0.99, 1.46, 0.96], "Ga115": [1.77, -1.65, 0.78], "N98": [-2.59, 0.38, 0.25], "N102": [-0.36, 2.69, 0.24], "N68": [-1.25, -0.88, -2.4], "N73": [0.96, 1.4, -2.43], "Ga83": [-2.58, 0.38, -1.73], "Ga116": [-2.1, 2.14, 0.91], "Ga87": [-0.36, 2.66, -1.73], "N95": [-1.76, -2.68, 0.2], "N104": [2.72, 1.95, 0.19], "N133": [0.95, 1.42, 2.93], "Ga146": [0.44, -0.41, 3.46], "N130": [1.76, -1.65, 2.72], "N100": [1.34, -3.43, 0.15]}}], "hydrogen's_vibrations_in_r²SCAN": {"charge": "0", "stretches_with_only_that_bond's_atoms_moving_per_cm": [{"bond": "C267–H268", "length_angstrom": 1.094, "with_H": {"harmonic": 3019, "anharmonic_fundamental": 2886}, "with_D": {"harmonic": 2216, "anharmonic_fundamental": 2144}}], "harmonic_modes_of_its_H_with_all_other_atoms_held_per_cm": [660, 908, 2906], "their_zero_point_energy_eV": {"H": 0.277, "D": 0.196}}, "higher_forms_with_the_passivant": {"charge +1": {"r²SCAN": [{"eV_higher": 0.23, "net_spin_moment_mu_B": 1, "new_bonds_angstrom": {"Ga86–C267": 2.01, "Ga113–C267": 1.99, "Ga115–C267": 1.99, "Ga118–C267": 1.95, "N130–H268": 1.01}, "broken_bonds_angstrom": {"N130–Ga146": 2.95}}, {"eV_higher": 0.41, "net_spin_moment_mu_B": 1, "new_bonds_angstrom": {"Ga86–C267": 2.03, "N95–H268": 1.02, "Ga113–C267": 1.93, "Ga113–H268": 1.9, "Ga115–C267": 2.03, "Ga118–C267": 1.99}, "broken_bonds_angstrom": {"N95–Ga113": 2.67}}, {"eV_higher": 0.58, "net_spin_moment_mu_B": 1, "new_bonds_angstrom": {"Ga86–C267": 1.98, "N102–H268": 1.02, "Ga113–C267": 1.98, "Ga115–C267": 2.04, "Ga118–C267": 1.92, "Ga118–H268": 1.87}, "broken_bonds_angstrom": {"N102–Ga118": 2.71}}, {"eV_higher": 0.62, "net_spin_moment_mu_B": 1, "new_bonds_angstrom": {"Ga86–C267": 2.01, "N98–H268": 1.03, "Ga113–C267": 1.96, "Ga115–C267": 2.06, "Ga118–C267": 1.96}}]}, "charge 0": {"HSE06": [{"eV_higher": 0.1, "net_spin_moment_mu_B": 0, "new_bonds_angstrom": {"Ga86–C267": 2.05, "Ga115–C267": 1.99, "Ga118–C267": 2.01, "C267–H268": 1.1}}, {"eV_higher": 0.19, "net_spin_moment_mu_B": 0, "new_bonds_angstrom": {"Ga86–C267": 1.99, "Ga113–C267": 2.03, "Ga115–H268": 1.9, "Ga118–H268": 1.91, "C267–H268": 1.1}}], "r²SCAN": [{"eV_higher": 0.1, "net_spin_moment_mu_B": 0, "new_bonds_angstrom": {"Ga86–C267": 2.05, "Ga115–C267": 1.99, "Ga118–C267": 2.0, "C267–H268": 1.1}}, {"eV_higher": 0.19, "net_spin_moment_mu_B": 0, "new_bonds_angstrom": {"Ga86–C267": 1.99, "Ga113–C267": 2.02, "Ga115–H268": 1.89, "Ga118–H268": 1.91, "C267–H268": 1.1}}, {"eV_higher": 0.46, "net_spin_moment_mu_B": 0, "new_bonds_angstrom": {"Ga86–C267": 1.99, "Ga113–C267": 1.94, "Ga115–C267": 1.89, "Ga118–C267": 1.93, "N130–H268": 1.04}, "broken_bonds_angstrom": {"Ga115–N130": 2.45}}, {"eV_higher": 0.62, "net_spin_moment_mu_B": 0, "new_bonds_angstrom": {"Ga86–C267": 1.97, "N95–H268": 1.02, "Ga113–C267": 1.91, "Ga113–H268": 1.89, "Ga115–C267": 1.94, "Ga118–C267": 1.97}, "broken_bonds_angstrom": {"N95–Ga113": 2.71}}, {"eV_higher": 0.71, "net_spin_moment_mu_B": 0, "new_bonds_angstrom": {"Ga86–C267": 1.97, "N102–H268": 1.02, "Ga113–C267": 1.95, "Ga115–C267": 1.97, "Ga118–C267": 1.89, "Ga118–H268": 1.87}, "broken_bonds_angstrom": {"N102–Ga118": 2.74}}]}}, "charges_tried_and_not_held_with_the_passivant": {"r²SCAN": {"+4": "a hole lay in the stack's own filled states, wholly or in part", "+3": "the charge or a change of bonds went elsewhere in the stack", "+2": "the charge or a change of bonds went elsewhere in the stack"}}, "run_times": ["r²SCAN relaxation in our DFT code, 28 runs (266 to 267 atoms): 59 to 561 s each on 16 vCPUs (AMD EPYC, Intel Xeon).", "search of the defect's forms with the learned potential PET-MAD, 6 runs (266 to 267 atoms): 153 to 942 s each on 16 vCPUs (AMD EPYC).", "r²SCAN single point with a search for lower states in our DFT code, 4 runs (266 to 267 atoms): 203 to 272 s each on 16 vCPUs (AMD EPYC).", "r²SCAN rough single points on the proposed forms in our DFT code, 16 runs (266 to 267 atoms): 39 to 200 s each on 16 vCPUs (AMD EPYC, AMD EPYC 9755, Intel Xeon, Intel Xeon 6975P-C).", "r²SCAN relaxation in our DFT code, 54 runs (266 to 267 atoms): 12 to 62 s each on one H100.", "relaxations with a learned potential, and not DFT, 16 runs (266 to 267 atoms): 4 to 15 s each on one shared H100.", "r²SCAN single point with a search for lower states in our DFT code, 5 runs (266 to 267 atoms): 13 to 38 s each on one H100.", "HSE06 relaxation in our DFT code (266 atoms): 371 s on 16 vCPUs (AMD EPYC).", "HSE06 single point with a search for lower states in our DFT code, 3 runs (266 to 267 atoms): 37 to 42 s each on one H200.", "HSE06 relaxation in our DFT code, 12 runs (266 to 267 atoms): 15 to 126 s each on one H100.", "HSE06 single point with a search for lower states in our DFT code, 6 runs (266 to 267 atoms): 40 to 227 s each on one H100.", "HISS single point with a search for lower states in our DFT code, 5 runs (266 to 267 atoms): 58 to 356 s each on one H100.", "HISS single point with a search for lower states in our DFT code (266 atoms): 93 s on one H200.", "TASK single point with a search for lower states in our DFT code, 5 runs (266 to 267 atoms): 15 to 30 s each on one H100.", "TASK single point with a search for lower states in our DFT code (266 atoms): 142 s on 16 vCPUs (AMD EPYC).", "r²SCAN displacements of hydrogen in our DFT code (267 atoms): 914 s on 16 vCPUs (Intel Xeon 6975P-C).", "HSE06 relaxation in our DFT code, 4 runs (267 atoms): 19 to 29 s each on one H200."]}